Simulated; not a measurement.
{"formula": "Na2CaHgSb2", "space_group": "Pmc2_1", "property": "Bader charges", "method": {"name": "r²SCAN+rVV10, with Bader's analysis of the density", "program": "our DFT code", "known_error": "In our tests on over 100 crystals, our DFT code's and VASP's mean charges of an element differed by 0.01 e in the median, and by about 0.3 e at most, in perchlorates, where our DFT code's match a calculation with all the electrons."}, "notes": ["Sites are numbered by element in the order of the structure's list, and are given only where an element's atoms differ by 0.05 e or more.", "A Bader charge is not an oxidation state: in a salt it's usually smaller, and in an alloy it also counts how the atoms share the space.", "Our own script averages the atoms' charges, and gives any maximum of the density on a bond between two like atoms of a non-metal or metalloid to those atoms.", "The values leave out spin–orbit coupling.", "The remaining notes are on the crystal's structure and ground state.", "The ground state's two gaps alone don't show whether spin–orbit coupling has inverted the bands.", "With spin–orbit coupling a gap in r²SCAN+rVV10 is usually too narrow, unless the bands are inverted, so it needn't be nearer the real one than the gap without."], "caution": "The crystal's structure or ground state is in some doubt; see the notes after the results.", "structure": {"cell": {"a": 4.638, "b": 9.068, "c": 7.805}, "sites": [["Na", "2a", 0, 0.1727, 0], ["Na", "2b", 0.5, 0.076, 0.3187], ["Ca", "2a", 0, 0.4454, 0.378], ["Hg", "2b", 0.5, 0.3083, 0.7218], ["Sb", "2a", 0, 0.1544, 0.602], ["Sb", "2b", 0.5, 0.3802, 0.0962]], "relaxed_in": "r²SCAN+rVV10", "starting_structure": "a calculated one from the Alexandria database"}, "values": {"mean_charges_e": {"Na": 0.81, "Ca": 1.42, "Hg": -0.41, "Sb": -1.31}, "charges_of_unlike_sites_e": {"Sb1": -1.2, "Sb2": -1.43}, "mean_basin_volumes_Å3": {"Na": 10.6, "Ca": 15.4, "Hg": 30.4, "Sb": 48.5}}, "ground_state": {"method": "r²SCAN+rVV10", "program": "our DFT code", "energy_above_hull_meV_per_atom": 0, "magnetic_order": "none"}, "notes_on_the_results": {"notes": ["The remaining notes are on the crystal's structure and ground state.", "In r²SCAN+rVV10, a gap as narrow as this crystal's is often half the real one, or less."]}, "run_times": {"this_property": ["Our DFT code, r²SCAN+rVV10 single point with Bader charges (12 atoms, 112 k-points): 29 s on 4 vCPUs (AMD EPYC)."]}}